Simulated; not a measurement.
{"formula": "V4GaSn", "space_group": "P4/mmm", "property": "magnetic ground state among collinear orders", "method": {"name": "r²SCAN", "program": "dft", "known_error": "On metals of V to Ni other than oxides and halides in our tests, it told rightly whether a magnet has a net moment or is an antiferromagnet in 82 of 96, made strong magnets' net moments 14% too large on average, and gave moments to 13 of 22 that have no magnetic order. Its competing phases and elements may have used any of our builds. Put on one zero, their energies agreed within 0.13 meV per atom in nine of ten, but about one magnetic run in fifty ended in another state."}, "notes": ["The moments are spins alone, and a site's is that within a sphere whose radius is about 0.4 of its atom's shortest bond.", "A label such as V1 counts that element's sites, in the structure's order.", "The values with spin–orbit coupling rest on a further run, with no atom moved and the spins started along c. All the others leave it out.", "Plain r²SCAN's moments in the antiferromagnetic metals that we tested were about right where the measured ones are large, but 1 to 2 μB too high where those are about 2 μB or less. Plain r²SCAN also gives moments, small or large, to many metals that have no magnetic order.", "r²SCAN's large moments on V made several metals' volumes over 5% too large in our tests."], "caution": "Some of these results are doubtful; see the notes after them.", "structure": {"cell": {"a": 3.249, "c": 8.65}, "sites": [["V", "2g", 0, 0, 0.3108], ["V", "2h", 0.5, 0.5, 0.1662], ["Ga", "1a", 0, 0, 0], ["Sn", "1d", 0.5, 0.5, 0.5]], "relaxed_in": "r²SCAN", "starting_structure": "a calculated one from the Open Quantum Materials Database"}, "values": {"magnetic_order": "antiferromagnetic", "kind_of_order_is_decided_in_this_method": true, "net_moment_μB_per_formula_unit": 0.0, "site_moments_μB": {"V1": [1.57, -1.57], "V2": [1.32, -1.32]}, "with_spin_orbit": {"sizes_of_spin_moments_μB": {"V": {"from": 1.32, "to": 1.57}}}, "without_it_on_the_same_k_points": {"sizes_of_spin_moments_μB": {"V": {"from": 1.32, "to": 1.57}}}, "list_of_orders": [{"order": "the ground state's order (spins opposed in all of the V1–V2 pairs at 2.55 Å, all of the V2–V2 pairs at 2.95 Å, none of the V1–V1 pairs at 3.20 Å and all at 3.34 Å)", "energy_meV_per_magnetic_atom": -32}, {"order": "spins opposed in all of the V1–V2 pairs at 2.55 Å, all of the V2–V2 pairs at 2.95 Å, none of the V1–V1 pairs at 3.20 Å and none at 3.34 Å (1.0 μB on V)", "energy_meV_per_magnetic_atom": -9.0}, {"order": "spins opposed in all of the V1–V2 pairs at 2.55 Å, none of the V2–V2 pairs at 2.95 Å, none of the V1–V1 pairs at 3.20 Å and all at 3.34 Å (0.8 μB on V)", "energy_meV_per_magnetic_atom": -5.1}, {"order": "spins opposed in all of the V1–V2 pairs at 2.55 Å, none of the V2–V2 pairs at 2.95 Å, none of the V1–V1 pairs at 3.20 Å and none at 3.34 Å (0.6 μB on V)", "energy_meV_per_magnetic_atom": 0}]}, "ground_state": {"method": "r²SCAN", "program": "dft", "energy_above_hull_meV_per_atom": 34}, "notes_on_the_results": {"notes": ["By their coarse meshes of k-points, the list's energies can be several meV off.", "Spins are opposed in all of the V1–V2 pairs at 2.62 Å and in all of the V2–V2 pairs at 2.87 Å. The spins form alternating (001) layers, 1.2 to 3.3 Å apart.", "This is the lowest state found from 25 collinear starts. The list's distances and energies, per V, are from rougher runs with fewer k-points, on the structure relaxed from parallel spins. With the two compared states relaxed and with the full k-points, this state lies 44 meV per V below the state that parallel spins led to. Some spins of a parallel start turned over by themselves, so there is no relaxed parallel state to compare with. The list leaves out further states, from +3.3 up."]}}